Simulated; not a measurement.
{"formula": "CsHgBeF6", "space_group": "C2", "property": "Bader charges", "method": {"name": "r²SCAN, with Bader's analysis of the density", "program": "our DFT code", "known_error": "In our tests on over 100 crystals, our DFT code's and VASP's mean charges of an element differed by 0.01 e in the median, and by about 0.3 e at most, in perchlorates, where our DFT code's match a calculation with all the electrons."}, "notes": ["Sites are numbered by element in the order of the structure's list, and are given only where an element's atoms differ by 0.05 e or more.", "A Bader charge is not an oxidation state: in a salt it's usually smaller, and in an alloy it also counts how the atoms share the space.", "Our own script averages the atoms' charges, and gives any maximum of the density on a bond between two like atoms of a non-metal or metalloid to those atoms.", "The values leave out spin–orbit coupling.", "The remaining notes are on the crystal's structure and ground state.", "r²SCAN can choose the wrong magnetic order, or give one to a crystal that really has none."], "caution": "The crystal's structure or ground state is in some doubt; see the notes after the results.", "structure": {"cell": {"a": 5.449, "b": 9.202, "c": 6.35, "beta": 89.68}, "sites": [["Cs", "2a", 0, 0, 0], ["Hg", "2b", 0, 0.3037, 0.5], ["Be", "2b", 0, 0.6297, 0.5], ["F", "4c", 0.1836, 0.5307, 0.3853], ["F", "4c", 0.1531, 0.7288, 0.6525], ["F", "4c", 0.143, 0.302, 0.7884]], "relaxed_in": "r²SCAN", "starting_structure": "a calculated one from the Alexandria database"}, "values": {"mean_charges_e": {"Cs": 0.96, "Hg": 1.61, "Be": 1.78, "F": -0.72}, "charges_of_unlike_sites_e": {"F1": -0.83, "F2": -0.75, "F3": -0.59}, "mean_basin_volumes_Å3": {"Cs": 37.2, "Hg": 16.5, "Be": 1.3, "F": 16.2}}, "ground_state": {"method": "r²SCAN", "program": "our DFT code", "energy_above_hull_meV_per_atom": 39, "magnetic_order": "antiferromagnetic"}, "notes_on_the_results": {"notes": ["The basins leave out 4% of the cell, where the density is under 0.001 electrons per bohr³.", "The remaining notes are on the crystal's structure and ground state.", "The crystal's relaxation moved far from the starting structure.", "Where a spin is spread over several atoms, as here, the gap in r²SCAN was typically about half of HSE06's in our tests."]}, "run_times": {"this_property": ["Our DFT code, r²SCAN single point with Bader charges (18 atoms, 120 k-points, spin-polarised): 37 s on 16 vCPUs (Intel Xeon)."]}}